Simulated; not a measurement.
{"formula": "C12H8CuN2O4", "space_group": "C2/c", "property": "orbital make-up of the electronic states", "method": {"name": "r²SCAN+rVV10, with Löwdin's projections of the states", "program": "our DFT code", "known_error": "In our tests on 61 crystals, our DFT code and VASP agreed within 0.05 eV on a centre and 1 point on a share nine times in ten, but another choice of orbitals often changes a share by 10 to 60% of itself, and typically moves a centre by 0.1 eV, or by 0.3 for an early metal's d and 0.7 for a metal's p."}, "notes": ["Our DFT code projects the states on free atoms' orbitals, made orthogonal by Löwdin's method, and our own script averages over energy, so counts and shares are approximate.", "A shell's centre is the mean energy of the middle 80% of its filled states, over all its element's atoms, and its marks are the means around their 10% and 90% points. Its count includes its share of the bonds, so a formally empty shell has one too.", "Energies are from the valence-band top, and states are counted down to −12 eV. A shell may have gaps between its marks, so its centre is a mean and needn't be a level. Weight in a distant band can pull a mark far out, and the centre too.", "The shares of the highest filled and the lowest empty state are means over any states that are degenerate with them. Those within 0.3 eV can differ, since a flatter band nearby can outweigh that state.", "The rest of the states lies in shells that aren't named, such as most elements' outer s, or in no orbital, as between the atoms. Most metals' empty p shells aren't projected on, so their neighbours' counts and shares take in part of that weight.", "The remaining notes are on the crystal's structure and ground state.", "r²SCAN binds monovalent Cu in oxides too weakly against divalent Cu and the metal, by about 0.1 eV for each Cu atom in our test against measurement. So it makes Cu₂O unstable against CuO and Cu, though the real one is stable.", "Without a U, the gap in r²SCAN+rVV10 of a compound with moments on an open d shell can be several times too narrow.", "r²SCAN+rVV10 can choose the wrong magnetic order, or give one to a crystal that really has none."], "caution": "Some of these results are doubtful; see the notes after them.", "values": {"filled_shells": {"N 2p": {"electrons_per_atom": 3.5, "centre_eV": -5.35, "lower_mark_eV": -9.7, "upper_mark_eV": -2.3}, "H 1s": {"electrons_per_atom": 0.7, "centre_eV": -6.28, "lower_mark_eV": -10.3, "upper_mark_eV": -3.7}, "Cu 3d": {"electrons_per_atom": 9.3, "centre_eV": -2.19, "lower_mark_eV": -4.4, "upper_mark_eV": -0.9}, "C 2p": {"electrons_per_atom": 2.6, "centre_eV": -5.53, "lower_mark_eV": -10.2, "upper_mark_eV": -1.9}, "O 2p": {"electrons_per_atom": 4.7, "centre_eV": -3.48, "lower_mark_eV": -7.4, "upper_mark_eV": -1.1}}, "shares_within_0.3_eV_of_the_valence_band_top_percent": {"O 2p": 41, "Cu 3d": 30, "N 2p": 16, "C 2p": 4, "H 1s": 1, "the rest": 8}, "shares_within_0.3_eV_of_the_conduction_band_bottom_percent": {"Cu 3d": 56, "O 2p": 20, "N 2p": 11, "C 2p": 3, "H 1s": 1, "the rest": 9}, "shares_of_the_highest_filled_state_percent": {"O 2p": 41, "Cu 3d": 30, "N 2p": 16, "C 2p": 4, "H 1s": 1, "the rest": 8}, "shares_of_the_lowest_empty_state_percent": {"Cu 3d": 56, "O 2p": 21, "N 2p": 11, "C 2p": 3, "H 1s": 1, "the rest": 8}}, "structure": {"cell": {"a": 7.452, "b": 13.598, "c": 10.144, "beta": 91.86}, "sites": [["N", "4e", 0, 0.0745, 0.25], ["N", "4e", 0, 0.7943, 0.25], ["H", "4e", 0, 0.3529, 0.25], ["H", "4e", 0, 0.5113, 0.25], ["H", "8f", 0.1279, 0.211, 0.9323], ["H", "8f", 0.1318, 0.3956, 0.9419], ["H", "8f", 0.156, 0.2631, 0.4307], ["Cu", "4e", 0, 0.936, 0.25], ["C", "4e", 0, 0.2732, 0.25], ["C", "4e", 0, 0.5909, 0.25], ["C", "8f", 0.0712, 0.2557, 0.853], ["C", "8f", 0.0727, 0.3575, 0.8573], ["C", "8f", 0.0846, 0.1206, 0.3494], ["C", "8f", 0.087, 0.2225, 0.3527], ["C", "8f", 0.1701, 0.0495, 0.4474], ["O", "8f", 0.1586, 0.0413, 0.9114], ["O", "8f", 0.2412, 0.0793, 0.5513]], "relaxed_in": "r²SCAN+rVV10", "starting_structure": "a measured one from the Crystallography Open Database"}, "ground_state": {"method": "r²SCAN+rVV10", "program": "our DFT code", "energy_above_hull_meV_per_atom": 231, "magnetic_order": "antiferromagnetic"}, "notes_on_the_results": {"notes": ["What a shell has below the lowest energy that is counted, as in the 2s bands of N, O and F, is left out, so its count can be short. That limit may run through a band here, so the marks and centres of H 1s and C 2p may depend on it."]}, "run_times": {"this_property": ["Our DFT code, r²SCAN+rVV10 single point with density of states (54 atoms, 48 k-points, 486-point k-mesh for the density of states, spin-polarised): 6.8 min on 16 vCPUs (AMD EPYC)."]}}